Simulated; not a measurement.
{"formula": "CdCr2Se4", "space_group": "Fd-3m", "property": "Bader charges", "method": {"name": "r²SCAN, with Bader's analysis of the density", "program": "our DFT code", "known_error": "In our tests on over 100 crystals, our DFT code's and VASP's mean charges of an element differed by 0.01 e in the median, and by about 0.3 e at most, in perchlorates, where our DFT code's match a calculation with all the electrons."}, "notes": ["A Bader charge is not an oxidation state: in a salt it's usually smaller, and in an alloy it also counts how the atoms share the space.", "Our own script averages the atoms' charges, and gives any maximum of the density on a bond between two like atoms of a non-metal or metalloid to those atoms.", "The remaining notes are on the crystal's structure and ground state.", "r²SCAN can choose the wrong magnetic order, or give one to a crystal that really has none."], "caution": "The crystal's structure or ground state is in some doubt; see the notes after the results.", "values": {"mean_charges_e": {"Cd": 0.82, "Cr": 1.29, "Se": -0.85}, "mean_basin_volumes_Å3": {"Cd": 21.8, "Cr": 11.0, "Se": 28.6}}, "structure": {"origin_choice": 2, "cell": {"a": 10.81}, "sites": [["Cd", "8a", 0.125, 0.125, 0.125], ["Cr", "16d", 0.5, 0.5, 0.5], ["Se", "32e", 0.2646, 0.2646, 0.2646]], "relaxed_in": "r²SCAN", "starting_structure": "a measured one from the Crystallography Open Database"}, "ground_state": {"method": "r²SCAN", "program": "our DFT code", "energy_above_hull_meV_per_atom": 0, "magnetic_order": "ferromagnetic"}, "notes_on_the_results": {"notes": ["The remaining notes are on the crystal's structure and ground state.", "Without a U, the gap in r²SCAN of a compound with moments on an open d shell can be several times too narrow."]}, "run_times": {"this_property": ["Our DFT code, r²SCAN single point with Bader charges (14 atoms, 128 k-points, spin-polarised): 47 s on 4 vCPUs (AMD EPYC)."]}}